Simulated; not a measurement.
{"formula": "Mg2SbN3", "space_group": "Cmc2_1", "property": "infrared spectrum", "method": {"name": "r²SCAN, from the harmonic vibrations at Γ and the Born charges", "program": "dft", "known_error": "In our tests of r²SCAN on 200 measured infrared and Raman lines of 41 crystals, half of the frequencies were within 1.6% and nine in ten within 7%, soft ones worst, but no intensity was compared with a measurement."}, "notes": ["By symmetry, the optical modes are 8A2, seen in Raman spectra alone; and 9A1 + 7B1 + 9B2, seen in both Raman and infrared spectra.", "The lines are at their harmonic, transverse frequencies. Stability away from Γ wasn't calculated. Only some are described one by one, mostly the strongest. Intensities are areas, averaged over directions and for a mole of the formula as it's written. A relative one has the largest as 100, and is null where symmetry forbids the line. Brackets give the direction of the field that is absorbed. Only the main shares of the kinetic energy are given. A line with no motion named may still stretch bonds.", "The values leave out spin–orbit coupling.", "The remaining notes are on the crystal's structure and ground state.", "The gap in r²SCAN is typically 20 to 30% too narrow, by our tests."], "structure": {"cell": {"a": 10.256, "b": 5.897, "c": 5.357}, "sites": [["Mg", "8b", 0.1703, 0.1622, 0], ["Sb", "4a", 0, 0.3245, 0.4942], ["N", "4a", 0, 0.347, 0.8752], ["N", "8b", 0.1605, 0.1745, 0.3894]], "relaxed_in": "r²SCAN", "starting_structure": "a calculated one from the Materials Project"}, "values": {"infrared_active_lines": 25, "strongest_line_cm-1": 463, "its_intensity_km_per_mol": 1204, "total_intensity_km_per_mol": 5060, "highest_polar_longitudinal_frequency_cm-1": 805, "lines": [{"frequency_cm-1": 139, "symmetry": "A2", "relative_intensity": null, "raman_active": true, "kinetic_energy": "Sb 73%"}, {"frequency_cm-1": 463, "symmetry": "A1 (∥ c)", "relative_intensity": 100, "raman_active": true, "kinetic_energy": "N 69%, Mg 30%", "motion": "stretches Mg–N"}, {"frequency_cm-1": 475, "symmetry": "B1 (∥ a)", "relative_intensity": 22, "raman_active": true, "kinetic_energy": "N 75%, Mg 25%", "motion": "stretches Mg–N"}, {"frequency_cm-1": 505, "symmetry": "A1 (∥ c)", "relative_intensity": 16, "raman_active": true, "kinetic_energy": "N 84%", "motion": "stretches Mg–N"}, {"frequency_cm-1": 508, "symmetry": "B1 (∥ a)", "relative_intensity": 35, "raman_active": true, "kinetic_energy": "N 83%, Mg 17%", "motion": "stretches Mg–N"}, {"frequency_cm-1": 522, "symmetry": "B2 (∥ b)", "relative_intensity": 65, "raman_active": true, "kinetic_energy": "N 71%, Mg 28%", "motion": "stretches Mg–N"}, {"frequency_cm-1": 644, "symmetry": "A1 (∥ c)", "relative_intensity": 24, "raman_active": true, "kinetic_energy": "N 96%", "motion": "stretches Sb–N"}, {"frequency_cm-1": 653, "symmetry": "B2 (∥ b)", "relative_intensity": 31, "raman_active": true, "kinetic_energy": "N 95%", "motion": "stretches Sb–N"}, {"frequency_cm-1": 721, "symmetry": "B1 (∥ a)", "relative_intensity": 61, "raman_active": true, "kinetic_energy": "N 91%", "motion": "stretches Sb–N"}, {"frequency_cm-1": 741, "symmetry": "A1 (∥ c)", "relative_intensity": 4, "raman_active": true, "kinetic_energy": "N 96%", "motion": "stretches Sb–N"}], "all_absorbing_lines_cm-1": [147, 204, 223, 244, 268, 302, 311, 320, 338, 343, 378, 444, 463, 475, 497, 505, 508, 522, 540, 574, 644, 653, 721, 730, 741], "their_relative_intensities": [0, 0, 0, 0, 0, 4, 2, 4, 2, 1, 0, 11, 100, 22, 15, 16, 35, 65, 5, 11, 24, 31, 61, 8, 4]}, "ground_state": {"method": "r²SCAN", "program": "dft", "energy_above_hull_meV_per_atom": 0, "magnetic_order": "none"}, "notes_on_the_results": {"notes": ["The Born charges, as means over directions and each element's atoms, are 1.93 for Mg, 3.44 for Sb and −2.44 for N."]}, "run_times": {"this_property": ["r²SCAN DFPT Γ-point phonons, permittivity and Born charges with their ground state (12 atoms, 96 k-points, 384-point k-mesh for the field's response in a reduced basis): 8.9 min on 16 vCPUs (AMD EPYC)."]}}